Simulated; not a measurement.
{"property": "adsorption energy", "adsorbate": "NH", "adsorbate_name": "imidogen", "adsorbate_formula": "HN", "surface": "bare CoSi₂(111), ending in a Si–Co–Si trilayer", "series": ["Adsorption of NHx on bare CoSi₂(111), ending in a Si–Co–Si trilayer, changing the number of H", "Adsorption of NH on bare silicides and aluminides, changing the compound"], "definition": "The energy of the slab with one adsorbate, less those of the relaxed clean slab and the free adsorbate, so that a negative one means binding. It has no zero-point, thermal or spin–orbit term.", "method": "Plane-wave PAW DFT, with a dipole correction and Gaussian smearing of 0.2 eV, extrapolated to none. r²SCAN+rVV10 relaxed the slabs at a cutoff of 570 eV with a shifted 3×3 mesh. rev-vdW-DF2, vdW-DF2 and RPBE each relaxed the lowest structure and its references again, with no search of its own (so a looser form may be lower in it) and with the slab scaled to its own lattice, at 510 eV (570 for vdW-DF2). The free adsorbate is in a box, at Γ with 0.01 eV of smearing. The DFT code's cutoffs are the middle of a smooth edge, and its single points have its search for lower electronic states. The slab's runs have no spin, and that with the adsorbate was tested for a magnetic state.", "slab": "The slab was cut from the bulk crystal, with 3 Si–Co–Si trilayers. The lowest is held at the bulk's places. Its cell has 54 Si and 27 Co, and one adsorbate on one side, which is 0.91 per nm².", "search": "The learned potential PET-MAD with D3 and another learned potential proposed poses from 208 starts and 24 further moves. DFT took a few steps in 10 trials, and went on to relax 3. The search was for the whole molecule, and didn't look for its reactions, whose products may lie much lower. Starts were put in contact, so a barrier may lie between the gas and a structure here.", "known_errors": "This sort of face wasn't checked against measurements. On others r²SCAN+rVV10 mostly bound small adsorbates too strongly, with mean errors of 23% for atoms, radicals and CO on bare metals, 31% for other molecules there and 41% on bare conducting compounds. Against the RPA on its own structures, on Cu, Ru, Mo and TiN, r²SCAN+rVV10 bound molecules more strongly by 0.42 eV on average (44%, in 38 cases), and atoms and radicals by 0.45 eV (12%, in 17). rev-vdW-DF2 did so by 21% and 13%. In 70 random cases, two searches that were at least as thorough as this one differed by over 0.05 eV in five (by up to 1.2 eV, or about 50%), and in a sixth only one of them found a minimum with the molecule whole. So a lower structure is missed in a few per cent or more. In 25 cases, 1.3 to 2 times the area moved the energy by 0.02 eV on average (1%), and 0.19 at most. On ten metallic faces two more held layers moved CO's and O's energies by 0.06 eV on average (2%), and by 0.13 at most.", "adsorption_energy_eV": {"r²SCAN+rVV10": -4.84, "rev-vdW-DF2": -4.81, "vdW-DF2": -3.63, "RPBE": -4.23}, "agreement": "The 4 functionals agree on the sign. They span 1.21 eV, or 25% of r²SCAN+rVV10's value.", "in_r²SCAN+rVV10": {"geometry": {"about": "A bond here is a distance within 0.4 Å of the sum of two covalent radii, or 0.3 Å with H.", "binding": "Its N is bonded to 3 Si of the surface, in a hollow with no atom of the next layer beneath it. Within the slab 3 Co–Si bonds opened and 4 Co–Si bonds formed.", "bonds_to_the_surface": {"adsorbate N to surface Si": {"ang": [1.95, 1.96, 1.99], "bond_index_ICOBI": [0.64, 0.64, 0.63]}}, "height_of_its_lowest_N_over_the_outermost_Si_ang": 0.67, "its_most_changed_bonds_free_and_adsorbed_ang": {"N–H": [[1.04, 1.023]]}, "largest_move_in_the_slab_but_for_H_ang": {"Co": 2.62}, "shortest_distance_to_its_periodic_images_ang": 11.26}, "parts_of_the_energy_eV": {"straining_the_slab": 0.91, "straining_the_adsorbate": 0.01, "joining_the_two_in_those_shapes": -5.76}, "rVV10's_term_within_the_whole_eV": -0.18, "bader_charges_e": {"net_on_the_adsorbate's_atoms": -1.51, "at_its_closest_bonds_before_and_after": {"adsorbate N": [-0.32, -1.9], "surface Si": [0.41, 0.63]}}, "dipole_of_the_free_adsorbate_debye": 1.52, "work_function_clean_and_covered_eV": [5.33, 4.9], "moments_muB": {"free_adsorbate": 2.0, "clean_slab": 0.0, "slab_with_the_adsorbate": 0.0, "of_which_on_the_adsorbate_by_hirshfeld": 0.0}, "vibrations": {"about": "Harmonic and unscaled. The slab is fixed but for atoms bonded to the adsorbate (unless 6.5 or more times as heavy as their partner), so some modes are partly the slab's. The zero-point change is with all of it fixed. The adsorbed list has only modes with over 12% of their kinetic energy on the adsorbate. Modes against the surface are rough, and those under 100 cm⁻¹ aren't listed.", "free_per_cm": [3262], "adsorbed_per_cm": [3410, 989, 962, 508, 426, 398, 296, 257, 223], "change_of_zero_point_energy_on_adsorption_eV": 0.2}, "other_relaxed_structures": [{"binding": "Its N is bonded to 1 Co and 2 Si of the surface, in a hollow with no atom of the next layer beneath it.", "closest_bonds": ["adsorbate N to surface Co, 1.98 Å", "adsorbate N to surface Si, 1.87 Å"], "energy_from_the_same_zero_eV": -4.24}, {"binding": "Its N is bonded to 2 Co and 2 Si of the surface. It has gone into one of the slab's bonds. Within the slab 1 Si–Si and 1 Co–Si bonds opened.", "energy_from_the_same_zero_eV": -3.95}], "structure": {"about": "In Å, from the slab's nearest atom, with z along the outward normal.", "cell_ang": [[11.259, 0.0, 0.0], [-5.629, 9.75, 0.0], [0.0, 0.0, 25.0]], "adsorbate": ["N -1.54 0.94 0.74", "H -1.54 0.92 1.76"], "nearest_atoms_of_the_slab": ["Si 0.00 0.00 0.00", "Si -3.09 -0.01 0.01", "Si -1.54 2.86 0.20", "Si -1.54 -1.26 -1.48", "Si -3.52 1.97 -1.46", "Si 0.44 1.97 -1.46", "Co -1.54 3.01 -2.17", "Si -1.54 0.82 -3.04", "Co -3.33 4.06 -0.65", "Co 0.26 4.06 -0.65", "Co -5.20 0.84 -0.53", "Co 2.12 0.83 -0.53"]}}, "as_the_other_functionals_relaxed_it": {"rev-vdW-DF2": {"lattice_longer_by_percent": 0.8, "bond_from_its_N_to_Si_ang": 1.97}, "vdW-DF2": {"lattice_longer_by_percent": 3.1, "bond_from_its_N_to_Si_ang": 1.97}, "RPBE": {"lattice_longer_by_percent": 1.6, "bond_from_its_N_to_Si_ang": 1.97}}, "orbital_levels_from_the_vacuum_eV": {"about": "An empty level within 1.2 eV of the vacuum is left out.", "r²SCAN+rVV10": {"free_adsorbate": {"highest_filled": -8.48, "lowest_empty": -3.37}}}, "runs_below": "They are those on the slab with its adsorbate, and any that ran out of memory. The references' had like inputs, and are left out with their warnings. The first steps were stopped after six on purpose, which the DFT code can call a failure.", "run_times": ["relaxations with a learned potential, and not DFT (83 atoms): 13 s on one shared H100.", "search for poses with the learned potential PET-MAD-S 1.6.0 and D3 (83 atoms): 475 s on 16 vCPUs (AMD EPYC).", "r²SCAN+rVV10 first steps from several poses in the DFT code, 3 runs (83 atoms): 662 to 1,127 s each on 8 vCPUs (AMD EPYC, Intel Xeon).", "r²SCAN+rVV10 relaxation, 2 runs (83 atoms): 97 to 629 s each on 8 vCPUs (AMD EPYC, Intel Xeon).", "r²SCAN+rVV10 forces at displaced structures, for vibrations, in the DFT code (83 atoms): 6,474 s on 8 vCPUs (Intel Xeon).", "r²SCAN+rVV10 single point (83 atoms): 1,104 s on 16 vCPUs (Intel Xeon).", "r²SCAN+rVV10 single point, 2 runs (83 atoms): 305 to 437 s each on 8 vCPUs (AMD EPYC, Intel Xeon).", "rev-vdW-DF2 relaxation (83 atoms): 330 s on 8 vCPUs (Intel Xeon).", "rev-vdW-DF2 single point (83 atoms): 122 s on 8 vCPUs (Intel Xeon).", "vdW-DF2 relaxation (83 atoms): 429 s on 8 vCPUs (Intel Xeon).", "vdW-DF2 single point (83 atoms): 64 s on 8 vCPUs (AMD EPYC).", "RPBE relaxation (83 atoms): 235 s on 8 vCPUs (Intel Xeon).", "RPBE single point (83 atoms): 295 s on 8 vCPUs (Intel Xeon)."]}